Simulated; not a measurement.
{"formula": "Tl3Ho2TmSe6", "space_group": "C2/m", "property": "orbital make-up of the electronic states", "method": {"name": "r²SCAN+rVV10, with Löwdin's projections of the states", "program": "our DFT code", "known_error": "In our tests on 61 crystals, our DFT code and VASP agreed within 0.05 eV on a centre and 1 point on a share nine times in ten, but another choice of orbitals often changes a share by 10 to 60% of itself, and typically moves a centre by 0.1 eV, or by 0.3 for an early metal's d and 0.7 for a metal's p."}, "notes": ["Our DFT code projects the states on free atoms' orbitals, made orthogonal by Löwdin's method, and our own script averages over energy, so counts and shares are approximate.", "A shell's centre is the mean energy of the middle 80% of its filled states, over all its element's atoms, and its marks are the means around their 10% and 90% points. Its count includes its share of the bonds, so a formally empty shell has one too.", "Energies are from the valence-band top, and states are counted down to −17 eV. A shell may have gaps between its marks, so its centre is a mean and needn't be a level. Weight in a distant band can pull a mark far out, and the centre too.", "The shares of the highest filled and the lowest empty state are means over any states that are degenerate with them. Those within 0.3 eV can differ, since a flatter band nearby can outweigh that state.", "The rest of the states lies in shells that aren't named, such as most elements' outer s, or in no orbital, as between the atoms. Most metals' empty p shells aren't projected on, so their neighbours' counts and shares take in part of that weight.", "The d shells of Ho and Tm are wide enough to take in part of the neighbours' states, so their weight in the filled states can be too high.", "These states are calculated without spin–orbit coupling, which would split Se 4p and Tl 6p.", "The remaining notes are on the crystal's structure and ground state.", "Ho and Tm are calculated as trivalent, with their 4f electrons held in the core, so those moments and levels are left out. Their PAW files are pslibrary's, regenerated with an added f projector that was set by agreement with VASP.", "Tm's empty 4f level may really lie below the conduction band, and narrow the gap.", "The gap in r²SCAN+rVV10 is typically 20 to 30% too narrow, by our tests.", "With spin–orbit coupling a gap in r²SCAN+rVV10 is usually too narrow, so it needn't be nearer the real one than the gap without.", "The ground state's values with spin–orbit coupling are our DFT code's without it, plus the changes that VASP finds in r²SCAN, since our DFT code can't add it with our PAW files that hold 4f electrons in the core."], "caution": "The crystal's structure or ground state is in some doubt; see the notes after the results.", "values": {"filled_shells": {"Tl 6s": {"electrons_per_atom": 1.9, "centre_eV": -5.04, "lower_mark_eV": -6.5, "upper_mark_eV": -1.6}, "Tl 6p": {"electrons_per_atom": 0.9, "centre_eV": null, "lower_mark_eV": null, "upper_mark_eV": -2.3}, "Ho 5d": {"electrons_per_atom": 1.8, "centre_eV": null, "lower_mark_eV": null, "upper_mark_eV": -1.9}, "Tm 5d": {"electrons_per_atom": 1.8, "centre_eV": null, "lower_mark_eV": null, "upper_mark_eV": -1.9}, "Se 4p": {"electrons_per_atom": 4.6, "centre_eV": -2.78, "lower_mark_eV": -4.6, "upper_mark_eV": -1.5}}, "shares_within_0.3_eV_of_the_valence_band_top_percent": {"Se 4p": 75, "Tl 6s": 20, "Tl 6p": 1, "Ho 5d": 1, "the rest": 2}, "shares_within_0.3_eV_of_the_conduction_band_bottom_percent": {"Tl 6p": 32, "Ho 5d": 31, "Tm 5d": 13, "Se 4p": 10, "Tl 6s": 1, "the rest": 13}, "shares_of_the_highest_filled_state_percent": {"Se 4p": 77, "Tl 6s": 21, "the rest": 1}, "shares_of_the_lowest_empty_state_percent": {"Tl 6p": 51, "Ho 5d": 13, "Se 4p": 13, "Tm 5d": 6, "Tl 6s": 1, "the rest": 17}}, "structure": {"cell": {"a": 7.096, "b": 12.292, "c": 8.054, "beta": 107.08}, "sites": [["Tl", "2a", 0, 0, 0], ["Tl", "4g", 0, 0.3328, 0], ["Ho", "4h", 0, 0.1666, 0.5], ["Tm", "2d", 0, 0.5, 0.5], ["Se", "4i", 0.2371, 0, 0.7044], ["Se", "8j", 0.2336, 0.3344, 0.7038]], "relaxed_in": "r²SCAN+rVV10", "starting_structure": "a calculated one from the Alexandria database"}, "ground_state": {"method": "r²SCAN+rVV10", "program": "our DFT code", "energy_above_hull_meV_per_atom": 0, "magnetic_order_without_4f_moments": "none"}, "notes_on_the_results": {"notes": ["Part of Tl 6p lies far down, among the s bands, which pull its lower mark down to −13.0 eV, and can pull its centre too, which comes out at −5.16 eV, so neither is given as a value.", "Part of Ho 5d lies far down, among the s bands, which pull its lower mark down to −12.1 eV, and can pull its centre too, which comes out at −3.87 eV, so neither is given as a value.", "Part of Tm 5d lies far down, among the s bands, which pull its lower mark down to −12.4 eV, and can pull its centre too, which comes out at −3.94 eV, so neither is given as a value.", "The remaining notes are on the crystal's structure and ground state.", "The ground state's band edges weren't searched for again with spin–orbit coupling, so its gap with that may be too wide."]}, "run_times": {"this_property": ["Our DFT code, r²SCAN+rVV10 single point with density of states (12 atoms, 100 k-points, 800-point k-mesh for the density of states): 49 s on 16 vCPUs (Intel Xeon)."]}}